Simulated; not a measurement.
{"film": "NiSi", "face": "NiSi(111)", "precursor": "Ni(PF3)4", "co_reactants": ["SiH3CH3"], "about": "A calculated cycle of thermal atomic layer deposition (ALD), in growth on one face of the film itself, so it says nothing of nucleation on another material. Its values are calculated, and use a measurement only where they say so. The precursor and the process may never have been tried, and volatility wasn't calculated. * marks an adsorbed species, (g) a gas and (s) a solid. Formulas show which atoms are joined, and no multiple bonds.", "caveat": "In rev-vdW-DF2's tests of this slab with Cl, CO and an adatom, a finer k-mesh than the energies' moved an energy of adsorption by up to 0.01 eV (0.8%), a wider cell (where the site was the same) by 0.009 eV (0.7%), and more held layers by 0.03 eV (2.3%), where the percentages are of those energies' mean size.", "series": ["Thermal ALD on NiSi(111) with SiH3CH3, in which the metal's precursor changes", "Thermal ALD on NiSi(111) from Ni(PF3)4, in which the co-reactant changes", "Thermal ALD from Ni(PF3)4 and SiH3CH3, in which the film or its face changes"], "conditions": "Ni(PF3)4 at 10 Pa for 2 s, then SiH3CH3 at 100 Pa for 10 s, each followed by 5 s in vacuum.", "method": {"slab": "The slab was cut from the crystal at rev-vdW-DF2's lattice (a = 5.156, b = 3.364, c = 5.600 Å), and is 8.2 Å thick, with its lowest 57% of atoms held and Ni and Si outermost. In rev-vdW-DF2 it had the lowest surface energy, by only 1 to 3%, of 39 endings of 9 low-index faces that aren't polar, each in its smallest cell, at chemical potentials midway between those of the film's equilibria with its two neighbouring solids.", "dft": "Plane-wave PAW DFT in our DFT code. Each adsorbed fragment and each step was calculated alone on a slab about 11 to 14 Å wide. Learned potentials proposed poses and paths, and rev-vdW-DF2 gave the structures and the adsorbates' harmonic vibrations. r²SCAN+rVV10, optB88-vdW and RPBE are single points on those. optB88-vdW is close kin to rev-vdW-DF2, so their agreement shows little. RPBE has no dispersion, and can leave a molecule unbound on those structures, which acts as a false barrier to its landing, so its kinetics means little for bulky precursors.", "network": "The steps were listed by rule: the loss of each ligand, the scissions of small fragments, chosen transfers of H and of ligands, and the ways to volatile products. A step outside that list may be faster. A metal complex or silane that any of our cycles doses is taken only in the pose in which it lands, even where a step makes it on the face. Some have a form that is lower by 0.2 to about 2 eV, so such a step can be far too slow. No step here joins C* to C2*, which can matter. ", "rates": "Harmonic transition-state theory, on the adsorbates' own modes less a saddle's lowest, with those under 50 cm⁻¹ raised to that, and ideal gases with their full entropy. There's no tunnelling, and equivalent paths count once. Diffusion and a molecule's landing in its adsorbed state are assumed to have no barrier. An atom joins or leaves a solid, with no barrier, as a bare adatom. On a flat face a lone one usually lies well above the solid, so the last ligand may leave more easily at a real step or island. A metal atom can also do so with one of the face's O, as at a kink, and in a further run with one halogen. Either can give etching, which may or may not be real. Where DFT's layers of a compound film's own elements, or of Al or Zn, gather into islands, atoms also pass straight between those and the solids, which can speed etching as well as growth, though a step's values are a lone adatom's. Other atoms first have to leave theirs.", "simulation": "Our own mean-field rate equations, with 15 sites a nm² and nothing fitted to measurements, ran from the clean face for up to 100 cycles. Residues can go on building up for thousands, so even a growth that isn't marked as still changing may later fall, or stop. By-products never return, one with a metal, Si or B but no C or H leaves no faster than its vapour pressure in that functional allows (where it isn't also a reactant, and the calculated solids and 100 Pa of O2 can make it up; RPBE's is often many powers of ten above the others', and can give false etching), and the face keeps its structure. In a cycle, residues stay on top and block the face, and a solid that their chemical potentials favour is only noted. The precursor was also run by itself, on the steps that all its cycles on this face share, and once more with its metal's carbides, nitrides, oxides and phosphides free to grow and one atomic layer of the film within reach. Any carbon of its own can also become graphite, with no barrier, in a third such run, and in no other. In those three its own O, and its N except on a nitride, are crowded as its other fragments are. No other solid has a surface of its own, so the model can miss the growth of an oxide that ends a real window. The cycles ended sooner only where they repeated exactly, or were very slow to integrate. Any others are marked as still changing if their deposit varied by over 5% plus 0.005 atoms a nm² in the last 30, unless they swing. A swing's mean can depend on the time steps. The metal and each calculated compound of the film's two elements can grow, with no barrier to nucleation or to mixing, though a bare metal atom reaches a compound only through its pure solid, and one atomic layer of the earlier film can react in each cycle, or in the whole of a reactant's run by itself. Many windows rest on that depth. Si or B that nothing takes up stays adsorbed, so its dose limits itself by assumption. Bare foreign adatoms that are under 1e-20 a site name no solid, unless the face also holds islands of them, or bare carbon chains.", "crowding": "A fragment's binding weakens as in DFT's layers of it, or of one with the same two or more atoms other than H, and steeply beyond the densest, which a small cell can make too sharp for a large ligand. Any other, and NH3, is raised by the layer's spreading pressure times its van der Waals footprint, and if it's volatile by at most its binding. Any attraction in DFT's layers is left out, unless single atoms gather into islands. A gas with a calculated vapour pressure counts as volatile above 1e-4 Pa, a sharp switch that can itself start or stop the growth. Only this cycle's own layers lend their curves, so another cycle on this face may crowd the same fragment differently. A molecule that may lie on top of the layer takes almost no room, so one that evaporates slowly can pile up past a layer. A metal complex's saddle is raised as its reactants are, and any other by the mean of its two sides. There are no hydrogen bonds between unlike species, so NH3 and H2O are hindered too much. In 5678 of our rev-vdW-DF2 calculations of a fragment or a saddle in a layer of another, made after this rule was chosen, the mean rise was 0.52 eV, and 0.80 eV by this rule, whose mean error was 0.50 eV (77% of the rises' mean size). 40% of those layers were of O, CO, Cl or F, and 75% on pure metals. A full layer can jam, since a step's products need their whole size in it, which can give a false lack of growth. Growth can be very sensitive to those sizes: making one residue 7% smaller cut one cycle's a hundredfold, and giving fragments that differ only in H their own sizes, in place of one, moved some onsets by over 200 K, in several functionals alike. The model also assumes that H crowds only H, that bare metal atoms crowd only each other, that a co-reactant's own O, N, halogen, Si, B, Al or Zn species crowd only each other (but for O beside a halide or oxide precursor), and that all the rest crowd each other. In DFT's layers those groups do crowd each other. The assumption stands in for a real layer's defects and for reactions on top of it, so the groups' amounts can add up to more than a real face holds. One further run has a single group."}, "checks_against_measurements": ["This model missed our pass mark against published processes (70% of each outcome right, and temperatures within 50 K, better than guessing their median and 75% in order). So did an earlier version, whose cases guided its changes. It ran at its own doses, on flat faces, and is fitted to no case, but wasn't built blind to any. Growth counted, self-limited or not, at any temperature that the paper tried, unless one foreign solid stayed favoured. The figures are rev-vdW-DF2's. Its new cases are too few for a pass. Of 6 processes that grew the metal, it grew it in 3, but all of those are just old cases with one more dose. In 6 that grew an oxide or a nitride, it grew no metal, but nothing else either. For 7 precursors, its temperatures of decomposition were a mean 219 K from the published ones (42% of the absolute temperature; +162 K with its sign), or 120 K (23%; +40 K) if their carbon can become graphite, against 85 K for guessing their median. Many of the published ones are only upper bounds, and one is disputed. On the old cases, which are no test of the changes, it grew the metal in 19 of the 24 that did (RPBE in 4, and rev-vdW-DF2 in 2 if every adsorbate crowds every other), and wrongly in 3 of the 11 that didn't. It was off by 78 K (16%; +58 K) in 18 lowest reported temperatures of growth, against 47 K for guessing, and by 267 K (50%; +255 K) in 8 of decomposition, or 126 K (24%; +37 K) with graphite, against 86 K. Temperatures outside 50 to 650 °C count as those ends, and without graphite 9 of the 15 precursors didn't decompose below 650 °C. Most of the processes that grew the metal burn the ligands of Ru, Rh or Ir, and none confirms the model's growth from a chloride, or of a silicide or an aluminide.", "Against the tabulated enthalpies of 26 whole reactions of 12 precursors (halides, carbonyls and RuO₄), for each molecule of precursor, the mean absolute error was 1.57 eV (47% of the mean size) in rev-vdW-DF2, 1.59 (47%) in r²SCAN+rVV10, 1.94 (57%) in optB88-vdW and 1.76 (52%) in RPBE. Every one was too far uphill in every method, so the methods' spread doesn't show this error. VASP repeated three of them in all but RPBE, and was a further 0.05 to 0.36 eV uphill (2% to 13% of the error). In rev-vdW-DF2, 93 differences between them of over 0.3 eV (5.1 on average) were 15% off, and 95% had the right sign. So rev-vdW-DF2 missed our pass mark (0.5 eV and 15%). For 3 that burn two precursors' ligands, the mean absolute error was 5.53 eV (8.9% of the mean size) in rev-vdW-DF2, 4.46 (7.1%) in r²SCAN+rVV10, 5.67 (9.1%) in optB88-vdW and 4.88 (7.8%) in RPBE. So rev-vdW-DF2 missed our pass mark (the same).", "Against 15 barriers of small molecules on Ru, Rh, Ir and NiAl, derived from measurements (three are those of functionals that match molecular beams, one of them RPBE), the mean absolute error was 0.41 eV (46% of the mean size) in rev-vdW-DF2, 0.50 (55%) in r²SCAN+rVV10, 0.35 (39%) in optB88-vdW and 0.16 (18%) in RPBE. On average rev-vdW-DF2 put the 7 from the gas 0.56 eV (77%) too low, the 5 splittings on the surface 0.29 eV (31%) too low and the 3 recombinations 0.28 eV (22%) too high. In rev-vdW-DF2, 29 differences between them of over 0.2 eV (0.87 on average) were 58% off, and 86% had the right sign. So rev-vdW-DF2 missed our pass mark (0.2 eV and 25%, with differences under 50% off and 85% right in sign). RPBE met it. Trends between faces are barely tested. No measured case had a halogen, a precursor or a large ligand, or was on Mo or a silicide.", "Against 9 binding energies of H, O and small molecules on Ru, Rh and Ir, derived from measurements, the mean absolute error was 0.33 eV (29% of the mean size) in rev-vdW-DF2, 0.49 (43%) in r²SCAN+rVV10, 0.33 (29%) in optB88-vdW and 0.29 (25%) in RPBE. In rev-vdW-DF2, all of them were too strong. RPBE's error is mostly that of NH₃ and two alkanes, which it binds too weakly or not at all. In rev-vdW-DF2, 7 differences between them of over 0.2 eV (0.61 on average) were 25% off, and 100% had the right sign. So rev-vdW-DF2 missed our pass mark (0.2 eV and 25%, with differences under 50% off and 85% right in sign). Trends between faces are barely tested. No measured case had a halogen, a precursor or a large ligand, or was on Mo or a compound."], "this_network": {"fragments": 55, "steps": {"with a saddle": 71, "with no saddle on their lowest proposed path": 2, "with an estimated top": 1, "dropped, since a fragment of theirs falls apart by itself": 1}, "layers": 14}, "how_steps_are_given": "Each functional's list is the reaction energy and the barrier (electronic, in eV), and log10 of the rate constant per second at 200, 300 and 400 °C. All are for the bare face, and count from reactants that lie apart, so crowding changes them. A rate is the constant times each reactant's coverage, and a landing's is for one site at its dose's pressure. The bonds and the prefactor are rev-vdW-DF2's, and the prefactor goes with the electronic barrier at 300 °C. The lists of fastest steps rank only scissions, chosen transfers and desorption, and not additions or most other reverse steps, which may be faster.", "cycle": {"simulation": "rev-vdW-DF2's at 400 °C", "outcome": "no growth of NiSi, with solid SiC favoured", "route": "A closed route for one unit of film, which doesn't run at any useful rate. It's pieced together from the commonest steps in any of that simulation's cycles, with a preference for taking up a co-reactant and for ordinary by-products.", "net": {"reaction": "Ni(PF3)4(g) + SiH3CH3(g) → NiSi(s) + 4 PF3(g) + 1/2 C2H4(g) + 2 H2(g)", "electronic energy, and free energy at 200, 300 and 400 °C with each gas at 1 bar, in eV": {"rev-vdW-DF2": [1.63, -1.82, -2.45, -3.08], "r²SCAN+rVV10": [2.55, -0.91, -1.54, -2.17], "optB88-vdW": [1.78, -1.68, -2.31, -2.94], "RPBE": [1.41, -2.05, -2.68, -3.31]}, "agreement": "The functionals agree on the sign at 300 °C, where they differ by up to 1.14 eV, or 51% of its mean size.", "by_other_methods": {"about": "Enthalpy at 298 K, partly from measurement. The gases and the solid's free atoms are in each method, in Gaussians, with rev-vdW-DF2's vibrations. The atoms condense by their elements' measured enthalpies of sublimation (CRC Handbook, 2000), and a compound forms from its elements in rev-vdW-DF2. It has no spin–orbit coupling, whose lowering of a heavy atom would put deposition further downhill. No rate or simulation uses it. Against the tabulated enthalpies of 12 reductions of gaseous halides and oxides by H₂, the mean absolute error was 0.46 eV (20% of the mean size) in ωB97M-V, 0.55 (23%) in ωB97M(2) and 0.35 (15%) in CCSD(T). So ωB97M-V missed our pass mark (0.5 eV and 15%). On the 26 reactions by which the slabs' methods were checked, the mean absolute error was 0.72 eV (21% of the mean size) in ωB97M-V, 0.85 (25%) in ωB97M(2) and 0.32 (9.4%) in CCSD(T). On the 3 that burn ligands, the mean absolute error was 1.68 eV (2.7% of the mean size) in ωB97M-V, 1.68 (2.7%) in ωB97M(2) and 0.32 (2.1%) in CCSD(T) (on the 1 that gave a value). No scored case had Rh or Ir. The double hybrid ωB97M(2) can break down on Ni and Co complexes: it gives 4.0 eV for Ni(CO)4 → Ni + 4 CO, over twice CCSD(T)'s 1.9. No scored case had Co.", "enthalpy_at_25_°C_eV": {"CCSD(T)": 1.43, "ωB97M-V": 0.75, "ωB97M(2)": 3.44}}}, "doses": [{"dose": "Ni(PF3)4", "sum": "Ni(PF3)4(g) + Si* → NiSi(s) + 4 PF3(g)", "steps": [{"step": "Ni(PF3)4(g) → Ni(PF3)4*", "rev-vdW-DF2": [-0.53, 0.0, 3.6, 3.6, 3.4], "r²SCAN+rVV10": [-0.63, 0.0, 3.6, 3.6, 3.5], "optB88-vdW": [-0.73, 0.0, 3.6, 3.6, 3.5], "RPBE": [0.25, 0.25, -3.7, -3.0, -2.5]}, {"step": "Ni(PF3)4* → Ni(PF3)3* + PF3*", "rev-vdW-DF2": [-1.17, 0.93, 1.8, 3.5, 4.6], "r²SCAN+rVV10": [-1.38, 0.93, 1.8, 3.5, 4.7], "optB88-vdW": [-1.05, 0.91, 1.9, 3.6, 4.8], "RPBE": [-0.45, 1.56, -5.0, -2.1, -0.1], "bonds_at_the_saddle": "Ni–P 2.29 Å", "log10_prefactor": 11.6}, {"step": "Ni(PF3)3* → Ni(PF3)2* + PF3*", "rev-vdW-DF2": [-0.6, 0.45, 7.2, 8.1, 8.7], "r²SCAN+rVV10": [-0.86, 0.4, 7.8, 8.6, 9.1], "optB88-vdW": [-0.46, 0.52, 6.5, 7.5, 8.2], "RPBE": [-0.45, 0.71, 4.5, 5.8, 6.7], "bonds_at_the_saddle": "Ni–P 3.79 Å", "log10_prefactor": 12.1}, {"step": "Ni(PF3)2* → Ni(PF3)* + PF3*", "rev-vdW-DF2": [-0.47, 0.39, 8.8, 9.5, 10.0], "r²SCAN+rVV10": [-0.45, 0.61, 6.5, 7.6, 8.4], "optB88-vdW": [-0.41, 0.38, 9.0, 9.7, 10.2], "RPBE": [-0.53, 0.44, 8.3, 9.1, 9.6], "bonds_at_the_saddle": "Ni–P 2.54 Å", "log10_prefactor": 13.0}, {"step": "Ni(PF3)* → Ni* + PF3*", "rev-vdW-DF2": [0.82, 0.94, 2.6, 4.3, 5.6], "r²SCAN+rVV10": [0.88, 1.02, 1.7, 3.6, 4.9], "optB88-vdW": [0.83, 0.95, 2.4, 4.2, 5.4], "RPBE": [0.87, 1.04, 1.5, 3.4, 4.8], "bonds_at_the_saddle": "Ni–P 2.26 Å", "log10_prefactor": 12.6}, {"step": "PF3* → PF3(g)", "times": "4", "rev-vdW-DF2": [0.84, 0.84, 8.5, 9.8, 10.7], "r²SCAN+rVV10": [1.15, 1.15, 5.2, 7.1, 8.4], "optB88-vdW": [0.81, 0.81, 8.8, 10.1, 10.9], "RPBE": [0.3, 0.3, 13.0, 13.1, 13.1], "log10_prefactor": 17.2}, {"step": "Ni* → Ni(s)", "reaction_energy_eV": {"rev-vdW-DF2": 0.51, "r²SCAN+rVV10": 0.51, "optB88-vdW": 0.49, "RPBE": 0.59}}, {"step": "Ni(s) + Si* → NiSi(s)", "reaction_energy_eV": {"rev-vdW-DF2": -0.52, "r²SCAN+rVV10": -0.36, "optB88-vdW": -0.51, "RPBE": -0.45}}]}, {"dose": "SiH3CH3", "sum": "SiH3CH3(g) → 1/2 C2H4(g) + 2 H2(g) + Si*", "steps": [{"step": "SiH3CH3(g) → SiH3CH3*", "rev-vdW-DF2": [-0.38, 0.0, 5.1, 5.0, 5.0], "r²SCAN+rVV10": [-0.42, 0.0, 5.1, 5.0, 5.0], "optB88-vdW": [-0.42, 0.0, 5.1, 5.0, 5.0], "RPBE": [0.15, 0.15, 1.3, 1.8, 2.2]}, {"step": "SiH3CH3* → SiH2CH3* + H*", "rev-vdW-DF2": [-1.2, 0.18, 9.9, 10.2, 10.4], "r²SCAN+rVV10": [-1.39, 0.12, 10.5, 10.7, 10.9], "optB88-vdW": [-1.19, 0.28, 8.8, 9.3, 9.6], "RPBE": [-1.16, 0.33, 8.3, 8.9, 9.3], "bonds_at_the_saddle": "Si–H 1.78 Å", "log10_prefactor": 11.8}, {"step": "SiH2CH3* → SiHCH3* + H*", "rev-vdW-DF2": [-0.46, 0.4, 8.7, 9.4, 9.9], "r²SCAN+rVV10": [-0.58, 0.31, 9.7, 10.2, 10.6], "optB88-vdW": [-0.41, 0.54, 7.3, 8.2, 8.9], "RPBE": [-0.43, 0.47, 8.0, 8.8, 9.4], "bonds_at_the_saddle": "Si–H 2.17 Å", "log10_prefactor": 12.9}, {"step": "SiHCH3* → SiCH3* + H*", "rev-vdW-DF2": [-0.91, 0.32, 9.9, 10.4, 10.8], "r²SCAN+rVV10": [-1.14, 0.23, 10.7, 11.1, 11.4], "optB88-vdW": [-0.8, 0.47, 8.2, 9.1, 9.6], "RPBE": [-0.86, 0.33, 9.7, 10.3, 10.7], "bonds_at_the_saddle": "Si–H 1.85 Å", "log10_prefactor": 13.2}, {"step": "SiCH3* → CH3* + Si*", "rev-vdW-DF2": [-0.27, 1.18, 0.0, 2.1, 3.6], "r²SCAN+rVV10": [-0.33, 1.14, 0.4, 2.5, 3.9], "optB88-vdW": [-0.27, 1.29, -1.2, 1.2, 2.8], "RPBE": [-0.22, 1.28, -1.1, 1.2, 2.9], "bonds_at_the_saddle": "C–Si 2.24 Å", "log10_prefactor": 12.5}, {"step": "CH3* → CH2* + H*", "rev-vdW-DF2": [0.17, 1.48, -2.2, 0.3, 2.1], "r²SCAN+rVV10": [0.06, 1.51, -2.5, 0.0, 1.9], "optB88-vdW": [0.18, 1.56, -3.1, -0.4, 1.5], "RPBE": [0.32, 1.59, -3.3, -0.6, 1.3], "bonds_at_the_saddle": "C–H 1.87 Å", "log10_prefactor": 13.3}, {"step": "CH2* → CH* + H*", "rev-vdW-DF2": [0.02, 1.29, 1.1, 3.2, 4.7], "r²SCAN+rVV10": [-0.02, 1.37, 0.2, 2.5, 4.1], "optB88-vdW": [0.04, 1.3, 0.9, 3.1, 4.7], "RPBE": [0.05, 0.8, 3.0, 4.6], "bonds_at_the_saddle": "C–H 1.76 Å", "log10_prefactor": 14.6}, {"step": "2 CH* → C2H2*", "times": "1/2", "rev-vdW-DF2": [-0.19, 1.48, -3.1, -0.3, 1.6], "r²SCAN+rVV10": [-0.15, 1.59, -4.2, -1.2, 0.9], "optB88-vdW": [-0.2, 1.5, -3.3, -0.5, 1.5], "RPBE": [-0.3, 1.45, -2.7, 0.0, 1.9], "bonds_at_the_saddle": "C–C 2.11 Å", "log10_prefactor": 12.7}, {"step": "C2H2* + H* → CH2CH*", "times": "1/2", "rev-vdW-DF2": [-0.23, 1.06, 2.0, 3.9, 5.3], "r²SCAN+rVV10": [-0.15, 1.23, 0.3, 2.5, 4.1], "optB88-vdW": [-0.24, 1.14, 1.2, 3.3, 4.7], "RPBE": [-0.23, 1.26, -0.1, 2.2, 3.8], "bonds_at_the_saddle": "C–H 1.83 Å", "log10_prefactor": 13.3}, {"step": "CH2CH* + H* → C2H4*", "times": "1/2", "rev-vdW-DF2": [0.35, 1.72, -4.4, -1.3, 0.9], "r²SCAN+rVV10": [0.5, 1.9, -6.4, -2.9, -0.4], "optB88-vdW": [0.34, 1.72, -4.4, -1.3, 0.9], "RPBE": [0.27, 1.77, -5.0, -1.7, 0.5], "bonds_at_the_saddle": "C–H 1.88 Å", "log10_prefactor": 13.9}, {"step": "C2H4* → C2H4(g)", "times": "1/2", "rev-vdW-DF2": [1.76, 1.76, -0.8, 2.3, 4.5], "r²SCAN+rVV10": [2.01, 2.01, -3.6, 0.0, 2.5], "optB88-vdW": [1.74, 1.74, -0.6, 2.5, 4.6], "RPBE": [1.14, 1.14, 5.7, 7.7, 9.1], "log10_prefactor": 17.7}, {"step": "2 H* → H2*", "times": "2", "rev-vdW-DF2": [1.15, 1.33, -0.4, 2.0, 3.7], "r²SCAN+rVV10": [1.43, 1.52, -2.3, 0.4, 2.3], "optB88-vdW": [1.15, 1.39, -1.0, 1.5, 3.2], "RPBE": [1.08, 1.35, -0.6, 1.8, 3.5], "bonds_at_the_saddle": "H–H 0.88 Å", "log10_prefactor": 13.7}, {"step": "H2* → H2(g)", "times": "2", "rev-vdW-DF2": [0.07, 0.07, 10.9, 10.9, 10.8], "r²SCAN+rVV10": [0.06, 0.06, 11.0, 11.0, 10.9], "optB88-vdW": [0.08, 0.08, 10.7, 10.7, 10.7], "RPBE": [-0.02, 0.0, 11.8, 11.6, 11.4], "log10_prefactor": 11.5}]}]}, "competing_reactions": {"fastest_steps_of_each_reactant_and_ligand": {"Ni(PF3)4*": [{"step": "Ni(PF3)4* → Ni(PF3)4(g)", "rev-vdW-DF2": [0.53, 0.53, 12.0, 12.8, 13.1], "r²SCAN+rVV10": [0.63, 0.63, 10.9, 11.9, 12.5], "optB88-vdW": [0.73, 0.73, 9.8, 11.0, 11.8], "RPBE": [-0.25, 0.0, 13.0, 13.1, 13.1], "log10_prefactor": 17.4}, {"step": "Ni(PF3)4* → Ni(PF3)3* + PF3*", "values": "as above"}], "SiH3CH3*": [{"step": "SiH3CH3* → SiH3CH3(g)", "rev-vdW-DF2": [0.38, 0.38, 11.1, 11.7, 12.0], "r²SCAN+rVV10": [0.42, 0.42, 10.7, 11.3, 11.7], "optB88-vdW": [0.42, 0.42, 10.7, 11.3, 11.8], "RPBE": [-0.15, 0.0, 13.0, 13.1, 13.1], "log10_prefactor": 15.0}, {"step": "SiH3CH3* → SiH2CH3* + H*", "values": "as above"}, {"step": "SiH3CH3* → SiH3* + CH3*", "rev-vdW-DF2": [-1.2, -2.2, 0.2, 1.9], "r²SCAN+rVV10": [-1.39, 1.28, -1.9, 0.5, 2.1], "optB88-vdW": [-1.2, 1.41, -3.3, -0.7, 1.1], "RPBE": [-1.14, 1.51, -4.4, -1.6, 0.3], "bonds_at_the_saddle": "C–Si 2.21 Å", "log10_prefactor": 11.7}], "PF3*": [{"step": "PF3* → PF3(g)", "values": "as above"}, {"step": "PF3* → PF2* + F*", "rev-vdW-DF2": [-1.1, 0.68, 5.7, 6.9, 7.8], "r²SCAN+rVV10": [-1.18, 0.76, 4.9, 6.2, 7.2], "optB88-vdW": [-1.13, 0.7, 5.5, 6.8, 7.7], "RPBE": [-1.11, 0.76, 4.9, 6.3, 7.2], "bonds_at_the_saddle": "P–F 1.96 Å", "log10_prefactor": 12.9}]}, "the_precursor_alone": {"about": "One dose and purge of the precursor on the clean face at 400 °C, in rev-vdW-DF2's simulation.", "gases_given_off_less_taken_up_per_nm2": {}, "left_on_each_nm2": {"Si*": 2.6, "Ni*": 1.2}}, "by_thermodynamics": {"about": "Each reactant's most favourable overall reaction by itself or with the film, whatever its rate, among the calculated solids and this network's gases, by rev-vdW-DF2's free energy at 300 °C.", "Ni(PF3)4": {"reaction": "3 NiSi(s) + Ni(PF3)4(g) → 2/3 Ni5P4(s) + 2/3 NiP2(s) + 3 SiF4(g)", "electronic energy, and free energy at 200, 300 and 400 °C with each gas at 1 bar, in eV": {"rev-vdW-DF2": [-8.94, -10.24, -10.48, -10.72], "r²SCAN+rVV10": [-9.4, -10.7, -10.94, -11.18], "optB88-vdW": [-9.22, -10.51, -10.76, -10.99], "RPBE": [-8.33, -9.62, -9.87, -10.1]}, "agreement": "The functionals agree on the sign at 300 °C, where they differ by up to 1.07 eV, or 10% of its mean size."}, "SiH3CH3": {"reaction": "SiH3CH3(g) → SiC(s) + 3 H2(g)", "electronic energy, and free energy at 200, 300 and 400 °C with each gas at 1 bar, in eV": {"rev-vdW-DF2": [-0.01, -1.2, -1.38, -1.57], "r²SCAN+rVV10": [0.08, -1.11, -1.29, -1.48], "optB88-vdW": [0.03, -1.17, -1.35, -1.53], "RPBE": [0.6, -0.59, -0.77, -0.96]}, "agreement": "The functionals agree on the sign at 300 °C, where they differ by up to 0.61 eV, or 51% of its mean size."}}, "decomposition_in_the_gas": {"method": "Single points in Gaussian bases in our DFT code, on PBE0-D3(BJ) structures, for the single steps that a search with the learned potential OrbMol-v2 found likeliest. Saddles have transition-state theory's rates, and bonds that break without one a ceiling, from rejoining at every collision. The rates are for 10 Pa of the vapour in 100 Pa of N2, and are forward ones alone, so less is lost where the products rejoin. Surfaces, chains and routes of several steps aren't counted, and can be far faster. Against 5 measured rates of silanes' and aluminium alkyls' eliminations at high pressure, the rates were off by a mean factor of 18.1 in ωB97M-V, 19.8 in PBE0-D3(BJ) and 86.0 in r²SCAN-D4. As free-energy barriers, in ωB97M-V, 8 differences between them of over 0.2 eV (0.68 on average) were 29% off, and 100% had the right sign. So ωB97M-V missed our pass mark (tenfold, with differences under 50% off and 85% right in sign). No transition metal's rate was checked, nor the slowing at low pressure. These rates aren't in the simulation.", "Ni(PF3)4": {"fastest_at_400_°C": "Ni(PF3)4 → Ni(PF3)3 + PF3", "log10 of a ceiling on the calculated channels' forward rate per second at 200, 300 and 400 °C": {"ωB97M-V": [4.4, 6.3, 6.7], "PBE0-D3(BJ)": [3.4, 6.0, 6.6], "r²SCAN-D4": [0.8, 4.1, 6.1], "ωB97M(2)": [-0.8, 2.8, 5.3], "CCSD(T)": [2.4, 5.4, 6.5]}}, "SiH3CH3": {"fastest_at_400_°C": "SiH3CH3 → SiHCH3 + H2", "doubts": ["This molecule is one of the check's. At 915 °C and high pressure, ωB97M-V's rate for single molecules is 1.8 times too slow."], "log10 of the calculated channels' forward rate per second at 200, 300 and 400 °C": {"ωB97M-V": [-14.1, -9.2, -5.7], "PBE0-D3(BJ)": [-12.9, -8.2, -4.9], "r²SCAN-D4": [-12.6, -7.9, -4.7], "ωB97M(2)": [-15.1, -10.0, -6.4], "CCSD(T)": [-14.6, -9.5, -6.0]}}}}, "simulated_growth": {"about": "Simulated every 25 °C. Growth is the metal's atoms a nm² in the last cycle, and counts from 0.15. It's unlimited, as in chemical vapour deposition, if it's over 30 or if a dose of the precursor by itself still deposits over a quarter as much after 200 to 1,900 s of it, on the shared steps, which lack any traps or routes that this cycle's add. That deposit may then still be changing, by tenfold or more. What one reactant deposits otherwise is named at about that share, and etching is a net loss of the metal. Such rates assume an endless supply of gas. Self-limited growth needn't be saturated, since the cycle may clear the residues that stop a reactant by itself. A window is where growth is self-limited, the metal's share of the deposit is within 9 at.% of the film's, the precursor doesn't go on depositing with its residues, and no foreign solid is named. One is named only if it's favoured at the end of every dose (in unlimited growth, of the precursor's), among the elements and the incomplete set of compounds, nearly all binary, that were calculated. The face also has to hold over one atom a nm² of each of its foreign elements, even if only in whole ligands, so a solid may be favoured within a window too. Of several, the one that gains most for each of its atoms is named, though another may be more stable. All four functionals put every checked deposition from a halide, a carbonyl or RuO4 too far uphill, by about half of its enthalpy's mean size, so a lack of growth, or etching, may be false even where they agree.", "rev-vdW-DF2": {"outcomes": {"50 °C": "no growth of NiSi", "75 to 100 °C": "no growth of NiSi, with solid SiC favoured", "125 to 250 °C": "no growth of NiSi, with solid C favoured", "275 to 650 °C": "no growth of NiSi, with solid SiC favoured"}, "°C": [100, 150, 200, 250, 300, 350, 400], "Ni in a cycle": [0, 0, 0, 0, 0, 0, 0], "Si in a cycle": [0.0058, 0.026, 0, 0, 0, 0, 0], "Ni from the precursor alone": [0, 0, 0, 0, 0, 0, 0], "still_changing_in_the_last_cycle": "150 °C", "at_400_°C_where_the_cycles_give_no_growth": {"left_on_each_nm2": {"Si*": 13, "C2*": 4.0, "C*": 0.17}, "most_limiting_step": "Ni(PF3)4* → Ni(PF3)3* + PF3*, in the dose and purge of Ni(PF3)4. Its barrier on the bare face is 0.93 eV. Made ten times faster both ways, it raises the growth a few cycles later from 3.2e-08 to 3.2e-07, the most of 19 tried that pile up no residue. Over the last 20 of 200 more cycles the mean growth is 3.2e-07 with that haste, and 3.2e-08 without."}}, "r²SCAN+rVV10": {"outcomes": {"50 to 100 °C": "no growth of NiSi", "125 to 175 °C": "no growth of NiSi, with solid SiC favoured", "200 to 300 °C": "no growth of NiSi, with solid C favoured", "325 to 650 °C": "no growth of NiSi, with solid SiC favoured"}, "°C": [100, 150, 200, 250, 300, 350, 400], "Ni in a cycle": [0, 0, 0, 0, 0, 0, 0], "Si in a cycle": [0.0054, 0.013, 0, 0, 0, 0, 0], "Ni from the precursor alone": [0, 0, 0, 0, 0, 0, 0], "at_400_°C_where_the_cycles_give_no_growth": {"left_on_each_nm2": {"Si*": 13, "C2*": 4.5, "C*": 0.28}, "most_limiting_step": "Ni(PF3)4* → Ni(PF3)3* + PF3*, in the dose and purge of Ni(PF3)4. Its barrier on the bare face is 0.93 eV. Made ten times faster both ways, it raises the growth a few cycles later from 2.7e-08 to 2.7e-07, the most of 17 tried that pile up no residue. Over the last 20 of 200 more cycles the mean growth is 2.7e-07 with that haste, and 2.7e-08 without."}}, "optB88-vdW": {"outcomes": {"50 to 75 °C": "no growth of NiSi", "100 to 150 °C": "no growth of NiSi, with solid SiC favoured", "175 to 275 °C": "no growth of NiSi, with solid C favoured", "300 to 650 °C": "no growth of NiSi, with solid SiC favoured"}, "°C": [100, 150, 200, 250, 300, 350, 400], "Ni in a cycle": [0, 0, 0, 0, 0, 0, 0], "Si in a cycle": [0, 0.0091, 0, 0, 0, 0, 0], "Ni from the precursor alone": [0, 0, 0, 0, 0, 0.0054, 0.008], "at_400_°C_where_the_cycles_give_no_growth": {"left_on_each_nm2": {"Si*": 13, "C2*": 3.7, "C*": 0.25}, "most_limiting_step": "Ni(PF3)4* → Ni(PF3)3* + PF3*, in the dose and purge of Ni(PF3)4. Its barrier on the bare face is 0.91 eV. Made ten times faster both ways, it raises the growth a few cycles later from 2.9e-07 to 2.9e-06, the most of 15 tried that pile up no residue. Over the last 20 of 200 more cycles the mean growth is 2.9e-06 with that haste, and 2.9e-07 without."}}, "RPBE": {"outcomes": {"50 to 650 °C": "no growth of NiSi"}, "°C": [100, 150, 200, 250, 300, 350, 400], "Ni in a cycle": [0, 0, 0, 0.0057, 0.013, 0, 0], "Si in a cycle": [0, 0, 0, 0.0072, 0.015, 0.021, 0.052], "Ni from the precursor alone": [0, 0, 0, 0, 0, 0, 0], "still_changing_in_the_last_cycle": "325, 425 and 500 °C", "at_400_°C_where_the_cycles_give_no_growth": {"left_on_each_nm2": {"Si*": 2.6, "C*": 0.091, "C2*": 0.075, "Ni*": 0.062}}}, "rev-vdW-DF2, if every adsorbate crowds every other": {"50 to 125 °C": "no growth of NiSi", "150 to 175 °C": "no growth of NiSi, with solid SiC favoured", "200 to 400 °C": "no growth of NiSi, with solid C favoured", "425 to 650 °C": "no growth of NiSi"}}, "one_simulated_cycle": {"about": "Cycle 100 of rev-vdW-DF2's simulation at 400 °C, on each nm². Only the largest amounts are given.", "doses": [{"dose": "Ni(PF3)4", "gases_given_off_less_taken_up": {}, "left_after_its_purge": {"Si*": 13, "C2*": 4.0, "C*": 0.17}, "change_in_solids": {}}, {"dose": "SiH3CH3", "gases_given_off_less_taken_up": {}, "left_after_its_purge": {"Si*": 13, "C2*": 4.0, "C*": 0.17}, "change_in_solids": {}}]}, "simulated_window_up_to_400_°C": {"rev-vdW-DF2": "none", "r²SCAN+rVV10": "none", "optB88-vdW": "none", "RPBE": "none", "agreement": "No functional has one.", "rev-vdW-DF2, if every adsorbate crowds every other": "none"}}